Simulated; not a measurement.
{"formula": "Ba2Au6Ga", "space_group": "P-3m1", "property": "relaxed structure and formation energy", "method": {"name": "r²SCAN", "program": "our DFT code", "known_error": "On alloys and other crystals with few anions or none in our tests, it missed measured formation enthalpies by 0.05 eV per atom and volumes by 1.5% on average. Its competing phases and elements may have used any of our builds. Put on one zero, their energies agreed within 0.13 meV per atom in nine of ten, but about one magnetic run in fifty ended in another state."}, "notes": ["A learned potential took the relaxation's first steps, and DFT finished it. No distortion of lower symmetry was looked for, except any that an order of spins or orbitals brings, so the crystal may be unstable against one.", "The values with spin–orbit coupling rest on a further run, with no atom moved. All the others leave it out. In our tests on six compounds, our DFT code and VASP differed by 0.01 eV per atom on average in the coupling's effect on the formation energy.", "The hull is built from a list of measured and predicted phases of these elements, in the same method. Most of those were relaxed by a learned potential and then loosely by DFT, which in a few left the potential's cell as it was.", "In our tests the cohesive energies of 22 transition metals missed by 0.4 eV per atom on average, and a compound carries its elements' errors in proportion.", "The states at the Fermi level are averaged over about 0.1 eV.", "The formation energy is relative to bcc Ba, fcc Au and α-Ga.", "Our list of phases has no other structure of this formula, so none was compared."], "structure": {"cell": {"a": 6.402, "c": 5.947}, "sites": [["Ba", "2d", "1/3", "2/3", 0.1698], ["Au", "6i", 0.1764, 0.8236, 0.6845], ["Ga", "1a", 0, 0, 0]], "relaxed_in": "r²SCAN", "before_relaxation": {"source": "a calculated one from the Alexandria database", "space_group": "P-3m1", "cell": {"a": 6.517, "c": 5.945}, "sites": [["Ba", "2d", "1/3", "2/3", 0.1732], ["Au", "6i", 0.177, 0.823, 0.6856], ["Ga", "1a", 0, 0, 0]]}}, "values": {"formation_energy_eV_per_atom": -0.548, "energy_above_hull_meV_per_atom": 96, "cohesive_energy_eV_per_atom": 3.6, "band_gap_eV": 0.0, "states_at_fermi_level_per_eV_per_atom": 0.34, "unenhanced_sommerfeld_coefficient_mJ_per_K2_per_mol_of_atoms": 0.8, "density_g_per_cm3": 12.01, "volume_Å3_per_atom": 23.46, "magnetic_order": "none", "formation_energy_with_spin_orbit_eV_per_atom": -0.526, "band_gap_with_spin_orbit_eV": 0.0, "states_at_fermi_level_with_spin_orbit_per_eV_per_atom": 0.35, "dimensions_of_bonding": 3, "is_polar": false, "nearest_neighbours_Å": {"Au–Ga": 2.71, "Ba–Au": 3.32}, "neighbours": {"Ba": "12 Au (6 at 3.32, 3 at 3.37 and 3 at 3.52 Å)", "Au": "1 Ga at 2.71 Å, 6 Au (2 at 2.94, 2 at 3.01 and 2 at 3.39 Å) and 4 Ba (2 at 3.32, 1 at 3.37 and 1 at 3.52 Å)", "Ga": "6 Au at 2.71 Å [octahedron, angles 77 to 103°]"}, "shortest_distances_of_other_pairs_Å": {"Ba–Ga": 3.83}, "lowest_mixture_of_other_formulas": [{"formula": "BaAu2", "space_group": "P6/mmm", "share_of_atoms": 0.444, "formation_energy_eV_per_atom": -0.816, "structure_is_from": "the Materials Project"}, {"formula": "BaAu5Ga2", "space_group": "Pnma", "share_of_atoms": 0.444, "formation_energy_eV_per_atom": -0.511, "structure_is_by_analogy": true}, {"formula": "BaAu5", "space_group": "P6/mmm", "share_of_atoms": 0.111, "formation_energy_eV_per_atom": -0.486, "structure_is_from": "the Materials Project"}], "energy_above_that_mixture_meV_per_atom": 96}, "notes_on_the_results": {"notes": ["No lower state came from starting with parallel spins."]}, "run_times": {"relaxation_and_ground_state": ["The learned potential PET-MAD, first guess at the structure, which DFT may not use (9 atoms): 9 s on 4 vCPUs (AMD EPYC).", "Our DFT code, r²SCAN single point, 5 runs (9 atoms): from 8 s (48 k-points, spin-polarised) to 24 s (180 k-points, spin-polarised, light settings) on 4 vCPUs, summing to 69 s.", "Our DFT code, r²SCAN relaxation, 2 runs (9 atoms): 8 s (180 k-points, 5 steps) and 11 s (486 k-points, 4 steps) on 16 vCPUs (AMD EPYC).", "Our DFT code, r²SCAN single point with band energies (9 atoms, 252 k-points, bands at 147 k-points): 13 s on 16 vCPUs (AMD EPYC).", "Our DFT code, r²SCAN single point with density of states (9 atoms, 5×5×5 k-mesh, 10×10×10 k-mesh for the density of states): 11 s on 16 vCPUs (AMD EPYC).", "Our DFT code, r²SCAN+SOC single point with density of states (9 atoms, 5×5×5 k-mesh, 10×10×10 k-mesh for the density of states): 24 s on 16 vCPUs (AMD EPYC).", "Together these used 23 vCPU-minutes."]}}